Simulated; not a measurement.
{"formula": "AsTeS2", "space_group": "P1", "property": "infrared spectrum", "method": {"name": "r²SCAN+rVV10, from the harmonic vibrations at Γ and the Born charges, with the response to a field in r²SCAN", "program": "dft", "known_error": "In our tests of r²SCAN on 200 measured infrared and Raman lines of 41 crystals, half of the frequencies were within 1.6% and nine in ten within 7%, soft ones worst, but no intensity was compared with a measurement."}, "notes": ["By symmetry, the optical modes are 21A, seen in both Raman and infrared spectra.", "Only a few kinds of bond are examined in naming a mode's motion, so it may also stretch others.", "The lines are at their harmonic, transverse frequencies. Stability away from Γ wasn't calculated. Intensities are areas, averaged over directions and for a mole of the formula as it's written. A relative one has the largest as 100. Only the main shares of the kinetic energy are given.", "The values leave out spin–orbit coupling.", "The remaining notes are on the crystal's structure and ground state.", "Without spin–orbit coupling, a narrow gap in r²SCAN+rVV10 of a compound of Sb, Te, Hg or Tl can be too wide as well as too narrow."], "caution": "The crystal's structure or ground state is in some doubt; see the notes after the results.", "structure": {"cell": {"a": 4.69, "b": 5.939, "c": 8.719, "alpha": 89.66, "beta": 103.19, "gamma": 80.17}, "sites": [["As", "1a", 0, 0, 0], ["As", "1a", 0.5466, 0.5729, 0.9032], ["Te", "1a", 0.1505, 0.0388, 0.4336], ["Te", "1a", 0.3268, 0.5675, 0.4662], ["S", "1a", 0.1591, 0.5255, 0.7042], ["S", "1a", 0.2487, 0.6364, 0.0786], ["S", "1a", 0.58, 0.9339, 0.8266], ["S", "1a", 0.7599, 0.0536, 0.1997]], "relaxed_in": "r²SCAN+rVV10", "starting_structure": "a calculated one from the Alexandria database"}, "values": {"infrared_active_lines": 21, "strongest_line_cm-1": 315, "its_intensity_km_per_mol": 230, "total_intensity_km_per_mol": 606, "highest_polar_longitudinal_frequency_cm-1": 376, "lines": [{"frequency_cm-1": 43, "symmetry": "A", "relative_intensity": 0, "raman_active": true, "kinetic_energy": "Te 58%, As 24%, S 18%"}, {"frequency_cm-1": 51, "symmetry": "A", "relative_intensity": 0, "raman_active": true, "kinetic_energy": "Te 51%, As 28%, S 21%"}, {"frequency_cm-1": 59, "symmetry": "A", "relative_intensity": 0, "raman_active": true, "kinetic_energy": "Te 63%, S 21%, As 16%"}, {"frequency_cm-1": 65, "symmetry": "A", "relative_intensity": 3, "raman_active": true, "kinetic_energy": "Te 51%, As 26%, S 23%"}, {"frequency_cm-1": 86, "symmetry": "A", "relative_intensity": 0, "raman_active": true, "kinetic_energy": "S 42%, As 32%, Te 26%"}, {"frequency_cm-1": 93, "symmetry": "A", "relative_intensity": 2, "raman_active": true, "kinetic_energy": "Te 39%, As 38%, S 23%"}, {"frequency_cm-1": 118, "symmetry": "A", "relative_intensity": 3, "raman_active": true, "kinetic_energy": "S 53%, As 23%, Te 23%"}, {"frequency_cm-1": 125, "symmetry": "A", "relative_intensity": 7, "raman_active": true, "kinetic_energy": "S 59%, As 40%"}, {"frequency_cm-1": 142, "symmetry": "A", "relative_intensity": 1, "raman_active": true, "kinetic_energy": "S 69%, As 28%"}, {"frequency_cm-1": 153, "symmetry": "A", "relative_intensity": 0, "raman_active": true, "kinetic_energy": "Te 96%"}, {"frequency_cm-1": 167, "symmetry": "A", "relative_intensity": 5, "raman_active": true, "kinetic_energy": "S 76%, As 21%"}, {"frequency_cm-1": 171, "symmetry": "A", "relative_intensity": 4, "raman_active": true, "kinetic_energy": "S 58%, As 37%"}, {"frequency_cm-1": 179, "symmetry": "A", "relative_intensity": 3, "raman_active": true, "kinetic_energy": "S 50%, As 45%"}, {"frequency_cm-1": 285, "symmetry": "A", "relative_intensity": 79, "raman_active": true, "kinetic_energy": "S 75%, As 25%", "motion": "stretches As–S"}, {"frequency_cm-1": 312, "symmetry": "A", "relative_intensity": 7, "raman_active": true, "kinetic_energy": "S 80%", "motion": "stretches As–S and Te–S"}, {"frequency_cm-1": 315, "symmetry": "A", "relative_intensity": 100, "raman_active": true, "kinetic_energy": "S 78%, As 18%", "motion": "stretches As–S"}, {"frequency_cm-1": 338, "symmetry": "A", "relative_intensity": 18, "raman_active": true, "kinetic_energy": "S 74%, As 19%"}, {"frequency_cm-1": 342, "symmetry": "A", "relative_intensity": 5, "raman_active": true, "kinetic_energy": "S 82%"}, {"frequency_cm-1": 349, "symmetry": "A", "relative_intensity": 1, "raman_active": true, "kinetic_energy": "S 74%, As 21%", "motion": "stretches As–S"}, {"frequency_cm-1": 362, "symmetry": "A", "relative_intensity": 6, "raman_active": true, "kinetic_energy": "S 76%, As 23%", "motion": "stretches As–S"}, {"frequency_cm-1": 372, "symmetry": "A", "relative_intensity": 19, "raman_active": true, "kinetic_energy": "S 75%, As 25%", "motion": "stretches As–S"}]}, "ground_state": {"method": "r²SCAN+rVV10", "program": "dft", "energy_above_hull_meV_per_atom": 63, "magnetic_order": "none"}, "notes_on_the_results": {"notes": ["The Born charges, as means over directions and each element's atoms, are 1.87 for As, 0.62 for Te and −1.24 for S. A line's dipole needn't follow from the mean Born charges, since their principal values run from 0.88 to 2.46 for As, from −0.27 to 1.76 for Te and from −2.59 to −0.26 for S.", "The remaining notes are on the crystal's structure and ground state.", "The crystal's relaxation moved far from the starting structure.", "Started from a learned potential's guess instead, DFT relaxes the crystal into another form, with space group P1 and 29.14 Å³ per atom, which is 13 meV per atom lower, and which the energy above the hull doesn't count."]}, "run_times": {"this_property": ["r²SCAN+rVV10 finite-difference Γ-point phonons with their ground state (8 atoms, 108 k-points): 3.4 min on 16 vCPUs (AMD EPYC).", "r²SCAN DFPT permittivity and Born charges with their ground state (8 atoms, 108 k-points, 208-point k-mesh for the density and further k-points of its own for the field's response): 6.5 min on 4 vCPUs (Intel Xeon 6975P-C).", "Together these used 80 vCPU-minutes."]}}